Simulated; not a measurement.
{"formula": "Ca3Ni2", "space_group": "Cmmm", "property": "Bader charges", "method": {"name": "r²SCAN, with Bader's analysis of the density", "program": "our DFT code", "known_error": "In our tests on over 100 crystals, our DFT code's and VASP's mean charges of an element differed by 0.01 e in the median, and by about 0.3 e at most, in perchlorates, where our DFT code's match a calculation with all the electrons."}, "notes": ["Sites are numbered by element in the order of the structure's list, and are given only where an element's atoms differ by 0.05 e or more.", "A Bader charge is not an oxidation state: in a salt it's usually smaller, and in an alloy it also counts how the atoms share the space.", "Our own script averages the atoms' charges, and gives any maximum of the density on a bond between two like atoms of a non-metal or metalloid to those atoms.", "Electrons between the atoms, as in an electride, count as an atom's unless the density has a maximum there."], "caution": "The crystal's structure or ground state is in some doubt; see the notes after the results.", "structure": {"cell": {"a": 4.026, "b": 15.036, "c": 4.217}, "sites": [["Ca", "2a", 0, 0, 0], ["Ca", "4j", 0, 0.3446, 0.5], ["Ni", "4i", 0, 0.2136, 0]], "relaxed_in": "r²SCAN", "starting_structure": "a calculated one from the Alexandria database"}, "values": {"mean_charges_e": {"Ca": 1.12, "Ni": -1.37}, "charges_of_unlike_sites_e": {"Ca1": 0.93, "Ca2": 1.22}, "mean_basin_volumes_Å3": {"Ca": 19.2, "Ni": 29.3}, "electrons_outside_the_atoms_per_formula_unit": 0.62}, "ground_state": {"method": "r²SCAN", "program": "our DFT code", "energy_above_hull_meV_per_atom": 54, "magnetic_order": "antiferromagnetic", "kind_of_order_is_decided_in_this_method": false}, "notes_on_the_results": {"notes": ["The density has maxima away from the nuclei, whose 0.62 electrons per formula unit belong to no atom.", "The basins leave out 9% of the cell, where the density is under 0.001 electrons per bohr³ or belongs to no atom.", "The remaining notes are on the crystal's structure and ground state.", "The crystal lies 54 meV per atom above another structure of this formula, one from our own calculations in space group C2/m.", "The magnetic order is undecided, since the lowest states are too close to rank with confidence. Only some starts reach its moments, and DFT often gives such a metal moments that the real one lacks, so this one's may not be real."]}, "run_times": {"this_property": ["Our DFT code, r²SCAN single point with Bader charges (10 atoms, 384 k-points, spin-polarised): 30 s on 16 vCPUs (AMD EPYC)."]}}